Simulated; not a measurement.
{"subject": "Segregation of P in place of Co to the Σ11 (113)[1-10] symmetric tilt boundary of CoSi2 (fluorite)", "series": ["Guests in place of Co at the Σ11 (113)[1-10] symmetric tilt boundary of CoSi2 (fluorite), in which the guest changes", "P in place of Co at the grain boundaries of CoSi2 (fluorite), in which the boundary changes"], "method": "Plane-wave PAW r²SCAN, at a cutoff of 510 eV, with no spin–orbit coupling, zero-point energy or entropy. The periodic cell has 180 sites and one guest for every 0.94 nm² of the boundary, 8.4 Å from its images. Its size is fixed, and its second boundary, whose atoms are held, is 12.1 Å away. The learned potential PET-MAD proposed forms at the boundary from 65 starts. r²SCAN relaxed 8 of those forms, mostly the likeliest to be lowest. The perfect crystal, in a cell of 96 sites, was searched likewise. Throughout, the perfect crystal included, the guest replaces one Co atom. It may prefer another sort of site, which isn't compared here. A guest beside a vacancy wasn't tried, and a large one may lie lower there. Relaxations ran to 0.015 eV/Å, looser than the program's default, on 4 k-points with a Gaussian smearing of 0.25 eV. Each energy is a single point on 25 k-points, at a smearing of 0.15 eV, with a search for lower electronic states, extrapolated to no smearing. In those the program solves a few k-points and interpolates to the rest, which isn't its default, and the search's trials take a coarser mesh. The other cells' meshes are about as dense. The other methods are such single points on r²SCAN's lowest structures, scaled to their own volume of CoSi2: PBEsol (390 eV, lengths × 0.9993) and RPBE (390 eV, lengths × 1.0144). Neighbours are an element's atoms up to 1.25 times as far as its nearest. A Bader charge is left out where the program warned that the basins are ill-defined. A segregation energy is a form's energy less that of the guest's lowest form in the perfect crystal, so a negative one means that the boundary binds it. Whether the guest would dissolve or precipitate isn't tested.", "known_errors": "In our tests on 6 cases in conducting compounds, twice the area moved the lowest segregation energy by 0.03 eV on average (3% of the mean size, and at most 0.05 eV), and the change in the work of separation by 0.02 eV on average (2% of the mean size, and at most 0.03 eV). Harder searches on other potentials found a form over 0.05 eV lower, in the bulk or at the boundary, in 1 of 20 random cases, and on the faces in 1 of 20. The wider cells were of NiAl, RuAl and TiN, the searches were in those, ZrN and TaN, and neither had a silicide or an antisite. ", "lab_check": "Too few measurements could be compared to pass or fail our segregation energies in conducting compounds. Against the only one, a loosely measured free energy in NiAl, r²SCAN bound the guest too strongly, by 438% of the measured size.", "clean_boundary": {"method": "r²SCAN", "crystal": "fluorite", "sigma": 11, "disorientation_deg": 50.48, "energy_J_m2": 1.024, "excess_volume_A": 0.06, "work_of_separation_J_m2": 3.26, "roomiest_hole_radius_A": 2.29, "roomiest_hole_radius_in_the_bulk_A": 2.3, "repeat_in_coincidence_cells": 2, "found_by": "A search of 2,272 trials on interatomic potentials, ranked by the learned PET-MAD, varied the grains' slide, the boundary's number of atoms and its repeat, at the crystal's composition. r²SCAN relaxed the lowest candidates, and this is the lowest of those that ended soundly, or the simplest that ties with it."}, "in_the_perfect_crystal": [{"form": "in place of Co", "r²SCAN": {"site_without_the_guest": {"neighbours": "8 Si at a mean 2.30 Å", "Voronoi_volume_A3": 10.6}, "guest_to_neighbours_A": {"Si": [2.45, 2.45, 2.46, 2.46, 2.46, 2.46, 2.46, 2.46]}, "guest_Voronoi_volume_A3": 12.8, "largest_move_of_the_host_A": 0.15, "guest_Bader_charge_e": -1.69}}], "at_the_boundary": [{"form": "off its site, on the plane, with one Co site left empty 1.6 Å away", "such_places_per_nm2": 2.13, "r²SCAN": {"site_without_the_guest": {"neighbours": "7 Si at a mean 2.35 Å and 5 Co at a mean 2.65 Å", "Voronoi_volume_A3": 10.9}, "guest_off_that_site_A": 1.55, "guest_to_neighbours_A": {"Si": [2.21, 2.23, 2.42, 2.56], "Co": [2.23, 2.25]}, "guest_Voronoi_volume_A3": 13.2, "largest_move_of_the_host_A": 0.32, "guest_Bader_charge_e": -1.51, "segregation_energy_eV": -0.3}}, {"form": "off its site, on the plane, with one Co site left empty 1.9 Å away", "such_places_per_nm2": 2.13, "r²SCAN": {"site_without_the_guest": {"neighbours": "9 Si at a mean 2.47 Å and 1 Co at a mean 2.73 Å", "Voronoi_volume_A3": 12.2}, "guest_off_that_site_A": 1.92, "guest_to_neighbours_A": {"Si": [2.2, 2.22, 2.44, 2.59], "Co": [2.32]}, "guest_Voronoi_volume_A3": 15.8, "largest_move_of_the_host_A": 0.41, "guest_Bader_charge_e": -1.51, "segregation_energy_eV": 0.22}}, {"form": "off its site, on the plane, with one Co site (the roomiest) left empty 1.9 Å away", "such_places_per_nm2": 2.13, "r²SCAN": {"site_without_the_guest": {"neighbours": "9 Si at a mean 2.48 Å and 1 Co at a mean 2.73 Å", "Voronoi_volume_A3": 12.2}, "guest_off_that_site_A": 1.92, "guest_to_neighbours_A": {"Si": [2.19, 2.2, 2.4], "Co": [2.29]}, "guest_Voronoi_volume_A3": 15.9, "largest_move_of_the_host_A": 0.41, "guest_Bader_charge_e": -1.53, "segregation_energy_eV": 0.38}}, {"form": "in place of Co, 3.6 Å from the plane", "such_places_per_nm2": 2.13, "r²SCAN": {"site_without_the_guest": {"neighbours": "8 Si at a mean 2.33 Å and 1 Co at a mean 2.54 Å", "Voronoi_volume_A3": 10.6}, "guest_to_neighbours_A": {"Co": [2.18], "Si": [2.37, 2.38, 2.4, 2.44, 2.59, 2.73, 2.77, 2.78]}, "guest_Voronoi_volume_A3": 13.2, "largest_move_of_the_host_A": 0.47, "guest_Bader_charge_e": -1.38, "segregation_energy_eV": 0.41}}, {"form": "in place of Co, 3.5 Å from the plane", "such_places_per_nm2": 2.13, "r²SCAN": {"site_without_the_guest": {"neighbours": "8 Si at a mean 2.31 Å", "Voronoi_volume_A3": 10.7}, "guest_to_neighbours_A": {"Si": [2.39, 2.4, 2.46, 2.47, 2.47, 2.53, 2.54, 2.61]}, "guest_Voronoi_volume_A3": 13.2, "largest_move_of_the_host_A": 0.24, "guest_Bader_charge_e": -1.6}}, {"form": "in place of Co, 3.5 Å from the plane", "such_places_per_nm2": 2.13, "r²SCAN": {"site_without_the_guest": {"neighbours": "8 Si at a mean 2.31 Å", "Voronoi_volume_A3": 10.8}, "guest_to_neighbours_A": {"Si": [2.42, 2.44, 2.45, 2.45, 2.45, 2.53, 2.54, 2.65]}, "guest_Voronoi_volume_A3": 13.4, "largest_move_of_the_host_A": 0.23, "segregation_energy_eV": 0.84}}, {"form": "in place of Co, 2.1 Å from the plane (the tightest site)", "such_places_per_nm2": 2.13, "r²SCAN": {"site_without_the_guest": {"neighbours": "8 Si at a mean 2.30 Å and 1 Co at a mean 2.62 Å", "Voronoi_volume_A3": 10.3}, "guest_to_neighbours_A": {"Co": [2.14], "Si": [2.26, 2.34, 2.38, 2.44, 2.49, 2.64, 2.68, 2.7]}, "guest_Voronoi_volume_A3": 12.2, "largest_move_of_the_host_A": 0.65, "segregation_energy_eV": 1.85}}], "lowest_form": {"segregation_energy_eV": {"r²SCAN": -0.3, "PBEsol": -0.28, "RPBE": -0.38}, "agreement": "The methods agree on the sign. In r²SCAN, PBEsol and RPBE the boundary binds the guest. They span 0.10 eV, or 26% of the largest."}, "cohesion": {"method": "The cell is parted at the weakest cut that was found for the clean boundary (others may be as weak) by 13 Å of vacuum, with a dipole correction, and relaxed. The change in the work of separation is the guest's energy on the faces less that in its lowest form at the boundary (Rice and Wang's measure), so a positive one strengthens it and a negative one embrittles it. This is ideal brittle parting, with no plasticity, and it matters only as far as the guest gathers there. r²SCAN relaxed 7 of the potential's forms on the faces.", "lab_check": "Too few measurements could be compared to pass or fail our changes to cohesion in conducting compounds. r²SCAN had the right sign for 0 of 2 guests that mechanical tests find to strengthen NiAl's boundaries, or for 2 of 2 with the guest left where the cut finds it. No other compound was checked.", "doubts": ["Some of these results are doubtful; see the notes after them."], "with_the_guest_in_its_lowest_form_on_or_just_under_either_face": {"form": "in place of Co, in the outermost plane of a face that ends in Co and Si", "r²SCAN": {"site_without_the_guest": {"neighbours": "5 Si at a mean 2.28 Å"}, "guest_to_neighbours_A": {"Si": [2.4, 2.44, 2.44, 2.44, 2.75]}, "largest_move_of_the_host_A": 0.3, "guest_Bader_charge_e": -1.14, "change_in_work_function_eV": -0.06, "segregation_energy_eV": -2.09}, "change_in_work_of_separation_eV_per_guest": {"r²SCAN": -1.8, "PBEsol": -1.74, "RPBE": -1.46}, "at_this_coverage": {"r²SCAN": {"J_m2": -0.31, "percent_of_the_clean_work": -9.4}}, "agreement": "The methods agree on the sign. In r²SCAN, PBEsol and RPBE it lowers the work of separation of the boundary. They span 0.34 eV, or 19% of the largest."}, "with_the_guest_left_where_that_cut_finds_it": {"form": "in the outermost plane of a face that ends in Co and Si, with one Co site left empty on the other face", "r²SCAN": {"site_without_the_guest": {"neighbours": "6 Si at a mean 2.34 Å and 4 Co at a mean 2.59 Å"}, "guest_to_neighbours_A": {"Si": [2.27, 2.45, 2.48], "Co": [2.54]}, "largest_move_of_the_host_A": 0.83, "guest_Bader_charge_e": -0.93, "change_in_work_function_eV": -0.01, "segregation_energy_eV": -1.14}, "change_in_work_of_separation_eV_per_guest": {"r²SCAN": -0.84, "PBEsol": -0.7, "RPBE": -0.7}, "at_this_coverage": {"r²SCAN": {"J_m2": -0.14, "percent_of_the_clean_work": -4.4}}, "agreement": "The methods agree on the sign. In r²SCAN, PBEsol and RPBE it lowers the work of this parting, which isn't the easiest. They span 0.14 eV, or 17% of the largest."}, "notes_on_the_results": {"doubts": ["In r²SCAN, on the faces, the cell without the guest is magnetic, which may be an artefact.", "So its faces are metastable, and the value of a guest that disturbs them is unsure by up to about 0.6 eV."]}}, "structure": {"about": "The lowest form at the boundary, relaxed in r²SCAN, in Å, from the guest outwards. The boundary is normal to z.", "cell": [[9.397, 6.233, 0.0], [-5.638, 6.233, 0.0], [0.0, 0.0, 24.167]], "atoms": "P 0.00 0.00 0.00; Si -0.07 1.31 1.78; Co 2.11 0.73 0.01; Si -0.09 1.39 -1.75; Co -2.08 0.87 -0.05; Si -1.83 -1.59 0.01; Si 1.95 -1.65 0.02; Si 1.90 -0.32 -2.43; Si 1.91 -0.40 2.45; Si -1.97 -0.30 -2.43; Si -1.97 -0.39 2.45; Si -0.03 -3.25 -1.13; Si -0.03 -3.32 1.12; Si 1.89 2.82 1.18; Si 1.88 2.87 -1.10; Co -0.03 0.28 -3.59; Co -0.03 0.18 3.61; Si -1.93 2.93 1.14; Si -1.91 3.04 -1.12; Co 1.85 -2.59 -2.08; Co -1.91 -2.56 -2.07; Co -1.90 -2.62 2.08; Co 1.83 -2.66 2.08; Si -0.03 -2.00 -3.33; Si -0.03 -2.10 3.34; Co -0.01 3.53 2.08; Co 0.01 3.63 -2.04; Si 3.81 1.20 1.52; Si 3.78 1.28 -1.51; Si -3.82 1.23 1.47; Si -3.82 1.30 -1.51; Si 0.09 4.60 0.07; Si -0.02 2.45 4.15; Si -0.02 2.55 -4.15; Si -3.80 -3.21 -1.11; Si -3.77 -3.32 1.13; Co 3.75 0.29 -3.58; Co 3.78 0.18 3.57; Co -3.83 0.20 3.54; Co -3.81 0.30 -3.58; Si 1.88 0.73 4.84; Si 1.86 0.84 -4.83; Si -1.93 0.75 4.82; Si -1.92 0.85 -4.83; Si 3.74 -2.00 -3.33; Si -1.92 -4.83 -1.55; Si -3.80 -1.99 -3.32; Si 3.74 -2.10 3.34; Si -3.79 -2.08 3.33; Si -1.90 -4.96 1.53; Co 3.74 3.55 2.09; Co 3.70 3.65 -2.05; Si 1.87 4.14 3.33; Si 1.86 4.20 -3.38; Si -0.03 -0.85 -5.64; Si -0.02 -0.96 5.64; Co 5.71 0.76 -0.01; Co 1.84 5.33 -1.29; Co -5.76 0.76 -0.01; Si 1.84 -3.69 -4.11; Si -1.91 -3.70 -4.10; Si -1.90 -3.79 4.07; Si -5.79 -1.64 0.07; Si 5.54 -0.29 -2.38; Si 3.74 2.43 4.10; Si -5.59 -0.28 -2.36; Si -3.79 2.44 4.10; Si 3.73 2.53 -4.10; Si 5.63 -0.39 2.33; Si -5.67 -0.39 2.32; Co -0.04 -3.14 -5.31; Co -0.03 -3.25 5.31; Co 1.86 2.99 5.31; Co -1.91 3.00 5.31; Co 1.86 3.09 -5.33; Co -1.91 3.11 -5.31; Si 3.73 -0.83 -5.63; Si 3.74 -0.94 5.63; Si -3.79 -0.83 -5.63; Si -3.80 -0.93 5.61; Co 1.85 -0.26 -6.81; Co -1.91 -0.37 6.79; Co -1.91 -0.26 -6.81; Co 1.86 -0.39 6.84; Co -1.91 -5.95 -3.54; Co -3.79 -3.13 -5.30; Si 1.85 -2.56 -6.51; Si -1.91 -2.56 -6.50; Co -1.90 -6.05 3.52; Co -3.77 -3.23 5.30; Si 1.85 -2.68 6.50; Si -1.90 -2.67 6.49; Si -0.02 3.56 6.49; Si 5.64 0.75 4.80; Si 5.63 0.85 -4.81; Si -0.03 3.68 -6.51; Si -5.68 0.74 4.82; Si -5.69 0.85 -4.81; Si 1.85 1.87 7.30; Si -1.90 1.87 7.30; Si -1.91 2.00 -7.31; Si 1.86 1.99 -7.33; Si 1.86 5.30 5.60; Si -0.03 0.31 -8.00; Si -0.03 0.18 8.01; Si 1.85 5.40 -5.62; Si 3.75 3.55 6.49; Si 3.74 3.67 -6.51; Si -0.02 -4.24 -7.32; Si -0.03 -4.36 7.30; Co 5.62 -0.36 6.79; Co 5.61 -0.25 -6.80; Si 3.74 0.31 -8.00; Si 3.75 0.18 8.01; Si -3.79 0.32 -8.00; Si -3.78 0.18 8.01; Co -5.67 -0.26 -6.81; Co -5.67 -0.38 6.83; Co -0.03 2.43 8.55; Co -0.03 2.56 -8.57; Si -1.91 -1.49 8.73; Si -1.92 -1.40 -8.77; Si 1.86 -1.40 -8.78; Si 1.86 -1.53 8.80; Si 5.62 1.88 7.29; Si 5.60 2.00 -7.31; Co -1.91 -3.67 -8.56; Co 1.86 -3.68 -8.60; Co -1.91 -3.80 8.55; Co 3.74 2.42 8.55; Co -3.78 2.42 8.55; Co 3.74 2.56 -8.60; Si -0.03 4.75 8.73; Si -0.04 4.84 -8.77; Co -0.04 -0.84 -9.99; Co -0.06 -0.97 10.04; Si -1.91 -5.92 -8.01; Si -1.91 -6.05 8.01; Si -0.02 -3.11 -9.75; Si 0.05 -3.25 9.73; Si 1.93 2.98 9.73; Si -1.99 3.00 9.75; Si 1.86 3.12 -9.76; Si -1.91 3.15 -9.76; Si -5.66 -1.40 -8.78; Si -5.66 -1.53 8.79; Si 0.00 1.31 10.53; Si -0.02 1.51 -10.56; Co 3.74 -0.77 -10.02; Co -3.78 -0.77 -10.02; Co 3.76 -0.92 10.06; Co -3.76 -0.92 10.06; Si -3.79 -3.08 -9.76; Si -3.86 -3.23 9.75; Si -1.89 -0.10 -10.91; Si 1.84 -0.16 -10.94; Si 1.85 -0.35 11.00; Si -1.91 -0.19 10.99; Co -1.91 -2.65 10.81; Si 3.72 1.45 10.65; Co -0.03 3.58 10.81; Si -3.80 1.45 10.65; Si 3.72 1.56 -10.66; Si -3.80 1.56 -10.66; Co 1.82 5.26 10.04; Co 1.84 5.40 -9.99; Si -1.90 -4.73 -10.56; Si -1.88 -4.93 10.53; Si -0.15 -1.88 -12.01; Si 5.62 -0.10 -10.91; Si -5.68 -0.16 -10.94; Co 1.78 1.95 12.05; Si 5.61 -0.19 10.99; Co -1.85 2.01 -12.07; Si -5.67 -0.35 11.00; Si -3.66 -1.85 -12.01; Si 3.86 -1.85 -12.01; Co -0.10 -4.28 12.05; Si 1.73 4.35 -12.01; Co 5.67 2.01 -12.07"}, "run_times": ["relaxations with the learned potential PET-MAD, which propose the guest's sites, 3 runs (96 to 180 atoms): 59 to 838 s each on 16 vCPUs (AMD EPYC).", "r²SCAN relaxation, 14 runs (96 to 180 atoms): 70 to 584 s each on 8 vCPUs (AMD EPYC).", "r²SCAN single point, with a search for lower electronic states, in the DFT code, 2 runs (96 atoms): 358 to 477 s each on 8 vCPUs (AMD EPYC).", "PBEsol stresses of the perfect crystal, for its lattice, in the DFT code (3 atoms): 6 s on 16 vCPUs (AMD EPYC).", "PBEsol single point, with a search for lower electronic states, in the DFT code, 2 runs (96 atoms): 156 to 176 s each on 8 vCPUs (AMD EPYC).", "RPBE stresses of the perfect crystal, for its lattice, in the DFT code (3 atoms): 6 s on 16 vCPUs (AMD EPYC).", "RPBE single point, with a search for lower electronic states, in the DFT code, 2 runs (96 atoms): 163 to 171 s each on 8 vCPUs (AMD EPYC).", "r²SCAN single point, with a search for lower electronic states, in the DFT code, 9 runs (180 atoms): 55 to 111 s each on one H200.", "r²SCAN single point, with a search for lower electronic states, in the DFT code, 4 runs (180 atoms): 62 to 91 s each on one H100.", "PBEsol single point, with a search for lower electronic states, in the DFT code, 5 runs (180 atoms): 21 to 38 s each on one H200.", "RPBE single point, with a search for lower electronic states, in the DFT code, 4 runs (180 atoms): 23 to 39 s each on one H200.", "r²SCAN relaxation, 11 runs (180 atoms): 27 to 126 s each on one H100.", "r²SCAN relaxation, 4 runs (180 atoms): 16 to 48 s each on one H200.", "RPBE single point, with a search for lower electronic states, in the DFT code (180 atoms): 41 s on one H100."]}